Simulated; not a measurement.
{"formula": "Np2Pd2In", "space_group": "P4/mbm", "property": "altermagnetism and spin splitting", "method": {"name": "r²SCAN", "program": "dft", "known_error": "Its classing of a given order agreed with a second analysis for all 137 antiferromagnets in our tests, so it is as sure as the calculated order and structure."}, "notes": ["These values belong to the calculated collinear order, which may well not be the real one, and another order would have others.", "The values leave out spin–orbit coupling.", "The remaining notes are on the crystal's structure and ground state.", "A partly filled 5f shell has several states in r²SCAN, and a calculation can end in one that is up to 0.1 eV per atom above the lowest, with another gap and another ranking of the magnetic orders. In our tests, r²SCAN's volumes for metals with moments on uranium, plutonium or americium ran from 6% too small to 15% too large.", "The moments on neptunium are the spins alone, without the orbital moment, which opposes the spin and is usually as large or larger. The real moments on neptunium, and their order, may be quite different, and in many such metals they vanish.", "DFT can miss strong correlation in the 5f bands of neptunium, so the real states at the Fermi level may be quite different.", "r²SCAN can give a metal moments that are too large, or that the real one lacks, and can choose the wrong order."], "caution": "The crystal's structure or ground state is in some doubt; see the notes after the results.", "structure": {"cell": {"a": 7.738, "c": 3.858}, "sites": [["Np", "4g", 0.1762, 0.6762, 0], ["Pd", "4h", 0.3723, 0.8723, 0.5], ["In", "2b", 0, 0, 0.5]], "relaxed_in": "r²SCAN", "starting_structure": "a calculated one from the Materials Project"}, "values": {"is_altermagnet": false, "largest_spin_moment_within_a_sphere_μB": 3.67, "best_other_order_less_best_altermagnet_meV_per_magnetic_atom": -175}, "ground_state": {"method": "r²SCAN", "program": "dft", "energy_above_hull_meV_per_atom": 0, "magnetic_order": "antiferromagnetic"}, "notes_on_the_results": {"notes": ["In the calculated order, spins are opposed in all of the Np–Np pairs at 3.86 Å and in half at 4.03 Å. The real crystal's pattern can be another.", "It isn't an altermagnet, since a translation takes one spin's atoms to the other's, which makes the two spins' bands the same at every k-point. Of the orders that were searched, the best altermagnet lies 175 meV per Np higher. That compares the best order of each sort on the structure and k-points of the search's rougher runs, and so leaves out what each gains by relaxing.", "The remaining notes are on the crystal's structure and ground state.", "In its magnetic order, a distortion strains the crystal by up to 0.3%, which is averaged out in the structure that is given."]}}